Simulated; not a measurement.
{"formula": "CdClF", "space_group": "R-3m", "property": "one free layer's structure and bands, and the energy to peel it off the crystal", "method": {"name": "r²SCAN+rVV10, with HSE06 for the gap that is marked so", "program": "dft", "known_error": "In our tests its exfoliation energies lay within the wide scatter of measurements for three crystals and 35% under the one measurement for a fourth, the gaps of 11 monolayers were on average a fifth narrower than tunnelling spectra give on a substrate (which itself narrows them), and the ionisation energies of three dichalcogenides were within 0.15 eV of the usual values on a substrate, so that with the narrow gaps their affinities came out 0.4 to 0.6 eV too large, while wide-gap BN's ionisation energy was 1.5 eV too small. Those tests were all without HSE06."}, "notes": ["The layer's values leave out spin–orbit coupling.", "The shortest contact between the crystal's layers is Cl–Cl.", "The layer was relaxed with about 14 Å of vacuum between its images, keeping its symmetry, and wasn't tested for distortions or unstable vibrations. Its cell is converged to about 0.3% by its stress, with any steps made between relaxations in fixed cells.", "The space group and the ground state are the bulk crystal's, as are the sizes of the errors in the later notes, though their warnings about the method hold for the layer too.", "The remaining notes are on the crystal's structure and ground state.", "The gap of a halide in r²SCAN+rVV10 is typically 25 to 35% too narrow, by our tests."], "caution": "Some of these results are doubtful; see the notes after them.", "values": {"exfoliation_energy_meV_per_Å2": 12.8, "exfoliation_energy_meV_per_atom": 27, "exfoliation_energy_from_a_better_stacking_meV_per_Å2": 13.2, "layer_band_gap_eV": 3.92, "layer_gap_is_direct": true, "layer_valence_top_at": "Γ", "layer_conduction_bottom_at": "Γ", "layer_band_gap_hse06_eV": 4.84, "layer_ionisation_energy_eV": 8.51, "layer_electron_affinity_eV": 4.59, "layer_magnetic_order": "none", "layer_thickness_between_outermost_nuclei_Å": 5.94, "layer_strain_when_freed_percent": -0.2, "layer_spacing_in_the_crystal_Å": 8.85, "shortest_contact_between_layers_Å": 3.68}, "structure": {"free_layer": {"layer_group_in_its_standard_setting": "p-3m1", "cell": {"a": 3.823, "b": 3.823, "gamma": 120.0}, "columns": ["element", "x", "y", "height_Å"], "atoms": [["Cd", 0.6667, 0.3333, -1.567], ["Cd", 0.3333, 0.6667, 1.567], ["Cl", 0.0, 0.0, -2.969], ["Cl", 0.0, 0.0, 2.969], ["F", 0.3333, 0.6667, -0.734], ["F", 0.6667, 0.3333, 0.734]], "relaxed_in": "r²SCAN+rVV10"}, "bulk_crystal": {"cell": {"a": 3.829, "c": 26.552}, "sites": [["Cd", "6c", 0, 0, 0.1078], ["Cl", "6c", 0, 0, 0.3886], ["F", "6c", 0, 0, 0.1943]], "relaxed_in": "r²SCAN+rVV10", "starting_structure": "a calculated one from the Alexandria database"}}, "ground_state": {"method": "r²SCAN+rVV10", "program": "dft", "energy_above_hull_meV_per_atom": 4, "magnetic_order": "none"}, "notes_on_the_results": {"notes": ["By an estimate from runs of rigid layers, the crystal would gain 0.3 meV/Å² by sliding its layers to another stacking.", "Where the edges lie is less sure than the gap, since other valleys may come close.", "In HSE06, by the DFT code, at the same positions and without spin–orbit coupling, the layer's gap is 4.84 eV, direct or nearly so. The crystal's gap in HSE06 is 4.57 eV."]}, "run_times": {"this_property": ["r²SCAN+rVV10 single point, 7 runs (6 atoms): from 4 s to 8 s (both of those: 108 k-points) on 4 vCPUs (AMD EPYC), summing to 35 s.", "r²SCAN+rVV10 relaxation in a fixed cell, 3 runs (6 atoms, 36 k-points, cell with vacuum): from 5 s to 8 s (both of those: 3 steps) on 4 vCPUs (AMD EPYC), summing to 20 s.", "r²SCAN+rVV10 single point with band energies, 2 runs (6 atoms, 36 k-points, cell with vacuum): 6 s (bands at 6 k-points) and 7 s (bands at 38 k-points) on 4 vCPUs (AMD EPYC).", "HSE06 single point with band energies, 2 runs (6 atoms): 11 s (50 k-points, bands at 3 k-points) and 12 s (25 k-points, bands at 2 k-points, cell with vacuum) on 16 vCPUs (AMD EPYC).", "Together these used 11 vCPU-minutes."]}}